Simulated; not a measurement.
{"formula": "ScNiIrAl", "space_group": "F-43m", "property": "plasma frequency and Fermi velocity", "method": {"name": "r²SCAN", "program": "The DFT code and BoltzTraP2 26.3.1", "known_error": "In our tests on 28 metals, its plasma frequencies missed the measured ones by 13% in the median and were mostly too high, most of all in the magnets Fe and FeSn, at 1.7 and 2.6 times the measured."}, "notes": ["BoltzTraP2 interpolated the bands from 120 irreducible k-points. The sums over the Fermi surface are at 300 K, without spin–orbit coupling. The plasma frequency is Drude's, unscreened. All electrons are taken to have one mean free path λ, which isn't calculated. Correlations that make electrons heavier are left out.", "These are the figures of the magnetic order that is given, and can change much with that order."], "caution": "The crystal's structure or ground state is in some doubt; see the notes after the results.", "values": {"plasma_frequency_eV": 5.42, "rms_fermi_velocity_1e5_m_per_s": 5.2, "resistivity_times_mean_free_path_1e-16_ohm_m2": 9.32, "spin_polarisation_of_current_percent": 15}, "structure": {"cell": {"a": 6.131}, "sites": [["Sc", "4a", 0, 0, 0], ["Ni", "4c", 0.25, 0.25, 0.25], ["Ir", "4d", 0.75, 0.75, 0.75], ["Al", "4b", 0.5, 0.5, 0.5]], "relaxed_in": "r²SCAN", "starting_structure": "a calculated one from the Alexandria database"}, "ground_state": {"method": "r²SCAN", "program": "dft", "energy_above_hull_meV_per_atom": 53, "magnetic_order": "ferromagnetic"}, "notes_on_the_results": {"notes": ["The mean plasma frequency is 4.11 eV for the majority spin and 3.53 eV for the minority spin, which add in squares. In these sums the two spins have 0.22 and 0.38 states per eV and atom, with root-mean-square velocities of 6.55 and 4.24 × 10⁵ m/s. With one relaxation time, the current's spin polarisation is 15%, in favour of the majority spin.", "The remaining notes are on the crystal's structure and ground state.", "DFT often gives a metal weak moments that the real one lacks, so this one's may not be real."]}, "run_times": {"this_property": ["r²SCAN single point with band energies, 3 runs (4 atoms, 15×15×15 k-mesh, spin-polarised): from 20 s (bands at 56 k-points) to 34 s (bands at 320 k-points) on 4 vCPUs (AMD EPYC), summing to 77 s.", "BoltzTraP2, band interpolation and Boltzmann transport, 2 runs (4 atoms, 8 bands): 14 s (56 irreducible k-points) and 14 s (120 irreducible k-points) on 4 vCPUs (AMD EPYC).", "Together these used 7.0 vCPU-minutes."]}}